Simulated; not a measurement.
{"formula": "Bi2SbSe4", "space_group": "C2/m", "property": "plasma frequency and Fermi velocity", "method": {"name": "r²SCAN+rVV10", "program": "The DFT code and BoltzTraP2 26.3.1", "known_error": "In our tests on 28 metals, its plasma frequencies missed the measured ones by 13% in the median and were mostly too high, most of all in the magnets Fe and FeSn, at 1.7 and 2.6 times the measured."}, "notes": ["BoltzTraP2 interpolated the bands from 783 irreducible k-points. The sums over the Fermi surface are at 300 K, without spin–orbit coupling. The plasma frequency is Drude's, unscreened. All electrons are taken to have one mean free path λ, which isn't calculated. Correlations that make electrons heavier are left out."], "values": {"plasma_frequency_eV": 2.67, "rms_fermi_velocity_1e5_m_per_s": 5.47, "resistivity_times_mean_free_path_1e-16_ohm_m2": 39.5, "lowest_plasma_frequency_eV": 1.41, "highest_plasma_frequency_eV": 3.14, "resistivity_times_mean_free_path_along_best_axis_1e-16_ohm_m2": 28.2, "resistivity_times_mean_free_path_along_worst_axis_1e-16_ohm_m2": 119}, "structure": {"cell": {"a": 15.426, "b": 4.018, "c": 7.391, "beta": 113.3}, "sites": [["Bi", "4i", 0.2676, 0, 0.2806], ["Sb", "2a", 0, 0, 0], ["Se", "4i", 0.1246, 0, 0.4493], ["Se", "4i", 0.3749, 0, 0.0246]], "relaxed_in": "r²SCAN+rVV10", "starting_structure": "a calculated one from the Alexandria database"}, "ground_state": {"method": "r²SCAN+rVV10", "program": "dft", "energy_above_hull_meV_per_atom": 129, "magnetic_order": "none"}, "notes_on_the_results": {"notes": ["The plasma frequency is 3.14 eV along b, 3.08 at 29° from [101] and 1.41 at 12° from [10−1], with a root mean square of 2.67. On their own k-mesh, these sums have 0.27 states per eV and atom at the Fermi level.", "The resistivity times λ is 28.2 × 10⁻¹⁶ Ω m² along b, 31.1 at 27° from [101] and 119 at 14° from [10−1], with a harmonic mean of 39.5.", "The remaining notes are on the crystal's structure and ground state.", "Spin–orbit coupling takes the ground state's density of states at the Fermi level from 0.28 to 0.36 per eV per atom."]}, "run_times": {"this_property": ["r²SCAN+rVV10 single point with band energies, 5 runs (7 atoms, 240 k-points): from 14 s (bands at 112 k-points) to 22 s (bands at 783 k-points) on 16 vCPUs (AMD EPYC), summing to 90 s.", "BoltzTraP2, band interpolation and Boltzmann transport, 3 runs (7 atoms, 2 bands): from 4 s (112 irreducible k-points) to 5 s (783 irreducible k-points) on 4 vCPUs (AMD EPYC), summing to 13 s.", "Together these used 25 vCPU-minutes."]}}